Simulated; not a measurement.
{"formula": "RhSe", "space_group": "Cmcm", "property": "plasma frequency and Fermi velocity", "method": {"name": "r²SCAN+rVV10", "program": "The DFT code and BoltzTraP2 26.3.1", "known_error": "In our tests on 28 metals, its plasma frequencies missed the measured ones by 13% in the median and were mostly too high, most of all in the magnets Fe and FeSn, at 1.7 and 2.6 times the measured."}, "notes": ["BoltzTraP2 interpolated the bands from 375 irreducible k-points. The sums over the Fermi surface are at 300 K, without spin–orbit coupling. The plasma frequency is Drude's, unscreened. All electrons are taken to have one mean free path λ, which isn't calculated. Correlations that make electrons heavier are left out."], "caution": "The crystal's structure or ground state is in some doubt; see the notes after the results.", "values": {"plasma_frequency_eV": 3.92, "rms_fermi_velocity_1e5_m_per_s": 3.68, "resistivity_times_mean_free_path_1e-16_ohm_m2": 13.2, "lowest_plasma_frequency_eV": 3.33, "highest_plasma_frequency_eV": 4.32, "resistivity_times_mean_free_path_along_best_axis_1e-16_ohm_m2": 11.1, "resistivity_times_mean_free_path_along_worst_axis_1e-16_ohm_m2": 16.9}, "structure": {"cell": {"a": 3.906, "b": 11.295, "c": 3.847}, "sites": [["Rh", "4c", 0, 0.246, 0.25], ["Se", "4c", 0, 0.6185, 0.25]], "relaxed_in": "r²SCAN+rVV10", "starting_structure": "a calculated one from the Alexandria database"}, "ground_state": {"method": "r²SCAN+rVV10", "program": "dft", "energy_above_hull_meV_per_atom": 181, "magnetic_order": "none"}, "notes_on_the_results": {"notes": ["The plasma frequency is 4.32 eV along c, 4.03 along a and 3.33 along b, with a root mean square of 3.92. On their own k-mesh, these sums have 0.92 states per eV and atom at the Fermi level.", "The resistivity times λ is 11.1 × 10⁻¹⁶ Ω m² along c, 12.7 along a and 16.9 along b, with a harmonic mean of 13.2.", "The remaining notes are on the crystal's structure and ground state.", "Another structure of this formula, one from Alexandria in space group R3m, lies 119 meV per atom below the crystal.", "Another structure of this formula, one from the Materials Project in space group P6_3/mmc, lies 56 meV per atom below the crystal."]}, "run_times": {"this_property": ["r²SCAN+rVV10 single point with band energies, 2 runs (4 atoms, 540 k-points): 11 s (bands at 156 k-points) and 24 s (bands at 320 k-points) on 4 vCPUs (Intel Xeon).", "r²SCAN+rVV10 single point with band energies (4 atoms, 540 k-points, bands at 375 k-points): 8 s on 16 vCPUs (Intel Xeon).", "BoltzTraP2, band interpolation and Boltzmann transport, 2 runs (4 atoms, 4 bands): 4 s (156 irreducible k-points) and 4 s (375 irreducible k-points) on 4 vCPUs (Intel Xeon).", "Together these used 5.0 vCPU-minutes."]}}